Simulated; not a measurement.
{"formula": "CsAg2ReBr8", "space_group": "P-1", "property": "orbital make-up of the electronic states", "method": {"name": "r²SCAN+rVV10, with Löwdin's projections of the states", "program": "our DFT code", "known_error": "In our tests on 61 crystals, our DFT code and VASP agreed within 0.05 eV on a centre and 1 point on a share nine times in ten, but another choice of orbitals often changes a share by 10 to 60% of itself, and typically moves a centre by 0.1 eV, or by 0.3 for an early metal's d and 0.7 for a metal's p."}, "notes": ["Our DFT code projects the states on free atoms' orbitals, made orthogonal by Löwdin's method, and our own script averages over energy, so counts and shares are approximate.", "A shell's centre is the mean energy of the middle 80% of its filled states, over all its element's atoms, and its marks are the means around their 10% and 90% points. Its count includes its share of the bonds, so a formally empty shell has one too.", "Energies are from the Fermi level, and states are counted down to −12 eV, or −17 for Cs 5p and Br 4p. A shell may have gaps between its marks, so its centre is a mean and needn't be a level. Weight in a distant band can pull a mark far out, and the centre too.", "Densities of states are of both spins, and are converged to about 5%, except beside narrow peaks and in dips. Those at the Fermi level are averaged over about 0.1 eV, so beside a steep edge they take in its tail.", "The empty d shell of Cs isn't projected on, though those of Ca, Sr and Ba are. So the other atoms' figures take in part of that weight, and can read up to about a fifth higher than they would beside one of those three.", "The rest of the states lies in shells that aren't named, such as most elements' outer s, or in no orbital, as between the atoms. Most metals' empty p shells aren't projected on, so their neighbours' counts and shares take in part of that weight.", "These states are calculated without spin–orbit coupling, which would split Br 4p, Cs 5p and Re 5d.", "The remaining notes are on the crystal's structure and ground state.", "Without a U, r²SCAN+rVV10 can turn an insulating oxide or halide with moments into a metal.", "The magnetic orders were compared without spin–orbit coupling, which is strong on Re, and can change which is lowest.", "r²SCAN+rVV10 can give a metal moments that are too large, or that the real one lacks, and can choose the wrong order."], "caution": "The crystal's structure or ground state is in some doubt; see the notes after the results.", "structure": {"cell": {"a": 6.774, "b": 6.704, "c": 8.189, "alpha": 78.69, "beta": 85.37, "gamma": 88.44}, "sites": [["Cs", "1a", 0, 0, 0], ["Ag", "2i", 0.4763, 0.5055, 0.767], ["Re", "1g", 0, 0.5, 0.5], ["Br", "2i", 0.0252, 0.551, 0.7919], ["Br", "2i", 0.1877, 0.8198, 0.3966], ["Br", "2i", 0.3196, 0.2961, 0.5223], ["Br", "2i", 0.4885, 0.2217, 0.0404]], "relaxed_in": "r²SCAN+rVV10", "starting_structure": "a calculated one from the Alexandria database"}, "values": {"filled_shells": {"Cs 5p": {"electrons_per_atom": 6.0, "centre_eV": -7.32, "lower_mark_eV": -7.4, "upper_mark_eV": -7.0}, "Ag 4d": {"electrons_per_atom": 9.8, "centre_eV": -2.77, "lower_mark_eV": -4.0, "upper_mark_eV": -1.2}, "Re 5d": {"electrons_per_atom": 5.2, "centre_eV": -3.11, "lower_mark_eV": -4.7, "upper_mark_eV": -0.3}, "Br 4p": {"electrons_per_atom": 5.4, "centre_eV": -2.54, "lower_mark_eV": -4.6, "upper_mark_eV": -0.8}}, "states_at_the_fermi_level_per_eV_per_atom": 0.35, "mean_states_per_eV_per_atom_in_ranges_from_the_fermi_level": {"−1.5 to 0 eV": 0.98, "−0.3 to 0 eV": 0.44, "0 to 0.3 eV": 0.28, "0 to 1.5 eV": 0.11}, "shares_at_the_fermi_level_percent": {"Br 4p": 65, "Re 5d": 17, "Ag 4d": 16, "the rest": 2}, "states_at_the_fermi_level_per_eV_per_atom_of_its_element": {"Ag 4d": 0.34, "Re 5d": 0.73, "Br 4p": 0.34}}, "ground_state": {"method": "r²SCAN+rVV10", "program": "our DFT code", "energy_above_hull_meV_per_atom": 52, "magnetic_order": "ferromagnetic", "kind_of_order_is_decided_in_this_method": false}, "notes_on_the_results": {"notes": ["Within 1.5 eV of the Fermi level the density of states, per eV and atom and averaged over about 0.1 eV, is highest (1.84) at −1.35 eV. It stays above half of that from −2.18 to −0.93 eV, which reaches beyond those 1.5 eV. Unaveraged, it is under 0.002, as in a gap or a very light band, from about +0.32 to +1.22 eV.", "The remaining notes are on the crystal's structure and ground state.", "The crystal's relaxation moved far from the starting structure.", "The magnetic order is undecided, since the lowest states are too close to rank with confidence.", "The ground state's Fermi level lies about 0.3 eV below a gap of about 0.9 eV, with 1 hole between them for every 12 atoms."]}, "run_times": {"this_property": ["Our DFT code, r²SCAN+rVV10 single point with density of states, 2 runs (12 atoms, 800-point k-mesh for the density of states, spin-polarised): 4.0 min (180 k-points) and 5.4 min (448 k-points) on 16 vCPUs (Intel Xeon)."]}}